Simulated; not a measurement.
{"formula": "La3PdZn", "space_group": "C2/m", "property": "optical response and colour of a metal", "method": {"name": "r²SCAN", "program": "dft", "known_error": "In our tests on 21 metals, its reflectance near 633 nm missed the measured one by 4 percentage points in the median, but by 19 to 28 in copper, TiN and AuAl₂, and in an earlier test by 38 in VN."}, "notes": ["The spectrum is that of independent particles, without local fields or spin–orbit coupling. The free electrons' damping isn't calculated, but taken as 0.1 eV. The transitions between bands are smeared by 0.1 eV, and their lifetimes, which would smooth peaks and dips, are left out.", "A reflectance is a flat surface's at normal incidence, and the colour is that of its mirror reflection in daylight. They and ε are means over polarisations. The film is free-standing and has that mean ε, and the sunlight is AM1.5G. The sphere is far smaller than the wavelength, and a value for a range is a mean over photon energy.", "r²SCAN misplaces the f levels of La, so the transitions from or to them are unreliable.", "The lowest plasmon is taken as the first energy at which ε₁ rises through zero with an ε₂ under 2, or under 5 if that zero is sharp. The strongest peak of energy loss can lie far higher. Over 8 eV ε₁ often grazes zero, so the plasmon can be many eV wide, and another zero could have counted. Its energy hasn't been tested against measurement."], "values": {"unscreened_plasma_energy_of_free_electrons_eV": 2.32, "least_unscreened_plasma_energy_over_polarisations_eV": 1.91, "polarisation_of_plasmon_and_onset": "in the direction in which the crystal conducts best", "lowest_plasmon_eV": 11.02, "interband_onset_eV": null, "reflectance_percent": {"450 nm": 58, "550 nm": 64, "633 nm": 63, "650 nm": 64}, "permittivity_at_633_nm": {"ε1": -7.8, "ε2": 23}, "interband_ε2": {"0.5 eV": 78, "0.75 eV": 55, "1 eV": 42, "1.25 eV": 37, "1.5 eV": 32, "2 eV": 23, "3 eV": 8.9, "5 eV": 6.5}, "plasmonic_quality_−ε1/ε2_at_633_nm": 0.33, "colour_CIELAB": {"L*": 84, "a*": -3, "b*": 5, "C*": 6}, "sunlight_absorbed_by_an_opaque_piece_percent": 37, "daylight_through_a_10_nm_film_percent": 22, "width_of_hyperbolic_range_eV": 0.0, "absorption_of_a_small_sphere_in_water_um2_per_um3": {"400 to 700 nm": 19, "700 to 1350 nm": 4.1}, "mean_interband_ε2_from_800_to_2500_nm": 46}, "structure": {"cell": {"a": 9.283, "b": 6.878, "c": 9.674, "beta": 117.22}, "sites": [["La", "4i", 0.1064, 0, 0.3196], ["La", "4i", 0.28, 0, 0.6815], ["La", "4i", 0.3127, 0, 0.0946], ["Pd", "4g", 0, 0.2181, 0], ["Zn", "4h", 0, 0.3208, 0.5]], "relaxed_in": "r²SCAN", "starting_structure": "a calculated one from the Alexandria database"}, "ground_state": {"method": "r²SCAN", "program": "dft", "energy_above_hull_meV_per_atom": 38, "magnetic_order": "none"}, "notes_on_the_results": {"notes": ["The free electrons' plasma energy is 2.32 eV (2.8 along b, 2.2 at 10° from a and 1.9 nearly perpendicular to the ab plane). The plasmon is given for light polarised in the direction in which the crystal conducts best. With the transitions between bands, the lowest plasmon lies at 11.02 eV, where that polarisation's ε₁ rises through zero and ε₂, with the free electrons' part, is 0.59.", "For light polarised in the direction in which the crystal conducts best, the ε₂ of the transitions between bands is already over 1 at 0.3 eV, the lowest energy that is looked at, so no onset is given. A clear window, in which it stays under 1 just above the plasmon, is looked for only where the plasmon lies under 5 eV.", "At 633 nm, depending on the polarisation, the reflectance runs from 60 to 66%, a contrast of 6 points.", "The absorption of a small sphere of it in water has no strong, clear peak between 0.5 and 5 eV, but rises to 81 μm² per μm³ by 5 eV. The sphere's plasmon needs ε₁ near −3.5 and a small ε₂.", "From 0.3 eV, the lowest energy that is looked at, to 1.50 eV, ε₁ is negative for one polarisation and positive for another. But to count as hyperbolic it has to be larger in size than ε₂ in both, and no such range is 0.05 eV wide. Within that stretch it comes nearest at 0.72 eV, where ε is −24 + 69i along b and 15 + 50i perpendicular to the ab plane."]}, "run_times": {"this_property": ["r²SCAN single point with independent-particle optics (10 atoms, 288 k-points, 144-point k-mesh for the optics, 222 bands, k·p interpolation between the k-points): 61 s on 16 vCPUs (AMD EPYC)."]}}